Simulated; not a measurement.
{"formula": "In4Se3S", "space_group": "P6_3mc", "property": "vacancy", "of": {"defect": "In vacancy", "site": ["In", "2b", "1/3", "2/3", 0.3299], "charge": 0}, "method": {"name": "r²SCAN+rVV10 supercell, relaxed in a fixed cell", "program": "dft", "known_error": "In 25 pure metals the vacancy's energy was 0.3 eV from the measured one on average and up to 1.1 eV off, and five vacancies other than O's in compounds with a gap were 0.2 to 1.1 eV too low; no alloy or metallic compound was checked, and of magnetic compounds only two oxides, whose O vacancies were 0.3 and 0.9 eV too high."}, "notes": ["It is in a supercell of 112 atoms that repeats every 10.5 Å.", "In the compound the chemical potential of In is at most its element's, and wherever it is lower, the vacancy costs less by as much.", "This functional tends to spread holes that may really be localised, with a distortion and a deep level, and no starting structure was made to localise a single one.", "Only the neutral defect was calculated, though in a crystal with a gap a charged one may cost less.", "An element's sites are numbered in the order in which the structure lists them."], "caution": "The crystal's structure or ground state is in some doubt; see the notes after the results.", "values": {"formation_energy_with_its_atom_put_in_its_element_eV": 2.71, "the_same_with_no_atom_moved_eV": 4.19, "element_as": "fcc In (space group Fm-3m)", "change_of_net_moment_muB": null}, "structure": {"cell": {"a": 3.981, "c": 33.458}, "sites": [["In", "2a", 0, 0, 0], ["In", "2a", 0, 0, 0.0834], ["In", "2b", "1/3", "2/3", 0.2467], ["In", "2b", "1/3", "2/3", 0.3299], ["Se", "2a", 0, 0, 0.2083], ["Se", "2a", 0, 0, 0.3684], ["Se", "2b", "1/3", "2/3", 0.9615], ["S", "2b", "1/3", "2/3", 0.1164]], "relaxed_in": "r²SCAN+rVV10", "starting_structure": "a calculated one, made by putting other elements into a structure from the Materials Project or the Crystallography Open Database and relaxing it with the learned potential PET-OMat"}, "ground_state": {"method": "r²SCAN+rVV10", "program": "dft", "energy_above_hull_meV_per_atom": 8, "magnetic_order": "none"}, "notes_on_the_results": {"notes": ["Of the sites that DFT relaxed, the cheapest is In4.", "Relaxing moves the nearest atoms: 3 Se by 0.52 Å inwards; 1 In by 1.41 Å inwards. The distances that shorten by 0.4 Å or more, to under 3.6 Å, are 3 In–Se from 4.68 to 2.89 Å and 6 Se–Se from 3.98 to 3.46 Å. Further out, 3 Se move by 0.7 Å.", "It has no moment in this cell, where both spins share an odd number of electrons equally, though a lone vacancy would have at least one unpaired. The crystal's gap in r²SCAN+rVV10 is 0.90 eV, and the vacancy leaves 1.0 holes in the valence band or near it. Electrons or holes crowd the band of so small a cell, and an estimate of that, 0.03 eV, has been taken off the energy.", "A learned potential (PET-OMat) gave DFT its first guesses, and found no other low minimum by pushing the atoms around this vacancy. Six further starting structures for DFT, on three of the sites, had a new bond between two of the vacancy's anions, or one anion moved into the empty site. Those gave no clearly lower form. Also relaxed: In3 from its first guess, at the same energy (its largest move is In's 1.38 Å and its shortest new contact is In–Se at 2.89 Å); In4 from a starting structure with an anion in the empty site, 0.09 eV higher (its largest move is Se's 1.41 Å and its shortest new contact is In–Se at 2.68 Å); In3 from a starting structure with bonded anions, 0.11 eV higher (its largest move is Se's 1.40 Å and its shortest new contact is In–Se at 2.67 Å); In1 from a pushed guess, 0.12 eV higher; In1 from its first guess, 0.20 eV higher; In2 from its first guess, 0.20 eV higher; In1 from the undistorted crystal, 0.49 eV higher; In4 from the undistorted crystal, 0.57 eV higher; In2 from the undistorted crystal, 0.61 eV higher; In3 from the undistorted crystal, 0.78 eV higher.", "The remaining notes are on the crystal's structure and ground state.", "At its size, the gap in r²SCAN+rVV10 is typically 20 to 40% too narrow, by our tests, and can be under half the real one."]}, "run_times": {"this_property": ["Choice of a supercell: 1 s on 16 vCPUs (Intel Xeon).", "The learned potential PET-OMat, relaxations of a supercell with a vacancy (111 atoms, 4 defect positions): 2.5 min on 16 vCPUs (AMD EPYC).", "r²SCAN+rVV10 relaxation in a fixed cell, 21 runs (9 k-points): from 1.9 min (111 atoms, 4 steps) to 11 min (111 atoms, 15 steps) on 16 vCPUs (AMD EPYC), summing to 1.8 h.", "r²SCAN+rVV10 single point, 41 runs: from 14 s (16 atoms, 63 k-points) to 7.1 min (111 atoms, 32 k-points) on 16 vCPUs (AMD EPYC), summing to 2.5 h.", "r²SCAN+rVV10 single point, 2 runs (111 atoms, 9 k-points, spin-polarised): 3.9 to 9.8 min each on 16 vCPUs (Intel Xeon).", "Together these used 74 vCPU-hours.", "Its runs, timed or not, include those on the perfect crystal, but not any shared ones behind its element's energy."]}}